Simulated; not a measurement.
{"formula": "ZrFeSi2", "space_group": "Pnma", "property": "relaxed structure and formation energy", "method": {"name": "r²SCAN", "program": "dft", "known_error": "On alloys and other crystals with few anions or none in our tests, it missed measured formation enthalpies by 0.05 eV per atom and volumes by 1.5% on average. Its competing phases and elements may have used any of our builds. Put on one zero, their energies agreed within 0.13 meV per atom in nine of ten, but about one magnetic run in fifty ended in another state."}, "notes": ["A learned potential took the relaxation's first steps, and DFT finished it. No distortion of lower symmetry was looked for, except any that an order of spins or orbitals brings, so the crystal may be unstable against one.", "The hull is built from a list of measured and predicted phases of these elements, in the same method. Most of those were relaxed by a learned potential and then loosely by DFT, which in a few left the potential's cell as it was.", "In our tests the cohesive energies of 22 transition metals missed by 0.4 eV per atom on average, and a compound carries its elements' errors in proportion.", "The states at the Fermi level are averaged over about 0.1 eV.", "A label such as Si1 counts that element's sites, in the structure's order.", "The formation energy is relative to ω-Zr (lower in r²SCAN than its usual form), ferromagnetic bcc Fe and diamond Si.", "r²SCAN puts the magnetic metals Cr, Fe and Co too low in energy beside many of their compounds, so one that has been made can seem unstable, most of all where that element is among its competing phases. In our tests, the formation energies of CoSb, Co₂P, Zr₂Co, HfCo₂, FeGe, FeSi and Cr₃Si lay about 0.1 to 0.2 eV per atom above measured ones, but those of Pt's alloys with Cr or Fe (CrPt₃, FePt, FePt₃ and Fe₃Pt) lay about as far below."], "structure": {"cell": {"a": 6.172, "b": 3.916, "c": 9.396}, "sites": [["Zr", "4c", 0.228, 0.25, 0.1789], ["Fe", "4c", 0.0864, 0.25, 0.9032], ["Si", "4c", 0.2602, 0.25, 0.4691], ["Si", "4c", 0.453, 0.25, 0.8411]], "relaxed_in": "r²SCAN", "before_relaxation": {"source": "a calculated one from the Alexandria database", "space_group": "Pnma", "cell": {"a": 6.226, "b": 3.938, "c": 9.442}, "sites": [["Zr", "4c", 0.2295, 0.25, 0.1807], ["Fe", "4c", 0.0877, 0.25, 0.9032], ["Si", "4c", 0.2599, 0.25, 0.4712], ["Si", "4c", 0.4545, 0.25, 0.8408]]}}, "values": {"formation_energy_eV_per_atom": -0.558, "energy_above_hull_meV_per_atom": 85, "cohesive_energy_eV_per_atom": 5.48, "band_gap_eV": 0.0, "states_at_fermi_level_per_eV_per_atom": 0.21, "unenhanced_sommerfeld_coefficient_mJ_per_K2_per_mol_of_atoms": 0.49, "density_g_per_cm3": 5.94, "volume_Å3_per_atom": 14.2, "magnetic_order": "none", "dimensions_of_bonding": 3, "is_polar": false, "nearest_neighbours_Å": {"Fe–Si": 2.26, "Zr–Si": 2.72}, "neighbours": {"Zr": "7 Si (2 at 2.72, 1 at 2.73 and 4 at 2.78 Å), 5 Fe (1 at 2.73, 2 at 2.86 and 2 at 3.10 Å) and 2 Zr at 3.36 Å [1 more Si at 3.20 Å]", "Fe": "5 Si (2 at 2.26, 2 at 2.34 and 1 at 2.44 Å), 5 Zr (1 at 2.73, 2 at 2.86 and 2 at 3.10 Å) and 2 Fe at 2.88 Å [distorted cuboctahedron]", "Si1": "3 Fe (2 at 2.26 and 1 at 2.34 Å), 3 Si (1 at 2.60 and 2 at 2.65 Å) and 3 Zr (1 at 2.73 and 2 at 2.78 Å)", "Si2": "2 Fe at 2.34 and 2.44 Å, 3 Si (1 at 2.60 and 2 at 2.65 Å) and 4 Zr (2 at 2.72 and 2 at 2.78 Å)"}, "lowest_mixture_of_other_formulas": [{"formula": "Zr4Fe4Si7", "space_group": "I4/mmm", "share_of_atoms": 0.75, "formation_energy_eV_per_atom": -0.67, "structure_is_from": "the Materials Project"}, {"formula": "FeSi2", "space_group": "Cmce", "share_of_atoms": 0.15, "formation_energy_eV_per_atom": -0.284, "structure_is_from": "the Materials Project"}, {"formula": "ZrSi", "space_group": "Cmcm", "share_of_atoms": 0.1, "formation_energy_eV_per_atom": -0.98, "structure_is_from": "the Materials Project"}], "energy_above_that_mixture_meV_per_atom": 85}, "notes_on_the_results": {"notes": ["Another structure of this formula, one from the Materials Project in space group Cmce, lies 53 meV per atom below the crystal. That structure has a formation energy of −0.611 eV per atom and 14.4 Å³ per atom, and is listed with 48 atoms in its primitive cell. On its own mesh of k-points, that structure's gap is zero in r²SCAN. The Materials Project or the COD lists a sample in that space group.", "No lower state came from starting with parallel or opposed spins.", "It has no gap, as the valence and conduction bands overlap, by at least 0.54 eV."]}, "run_times": {"relaxation_and_ground_state": ["The learned potential PET-OMat, first guess at the structure, which DFT may not use (16 atoms): 11 s on 4 vCPUs (Intel Xeon).", "r²SCAN single point, 4 runs (16 atoms): from 24 s (144 k-points, light settings) to 37 s (160 k-points, light settings) on 4 vCPUs (Intel Xeon), summing to 1.9 min.", "r²SCAN single point, 16 runs: from 7 s (16 atoms, 126 k-points, spin-polarised, light settings) to 51 s (32 atoms, 72 k-points, spin-polarised, light settings) on 16 vCPUs, summing to 6.6 min.", "r²SCAN relaxation, 5 runs: from 22 s (16 atoms, 168 k-points, 8 steps) to 2.3 min (16 atoms, 168 k-points, spin-polarised, 11 steps) on 16 vCPUs, summing to 6.6 min.", "r²SCAN single point with band energies, 4 runs (16 atoms, 210 k-points): from 10 s (bands at 20 k-points) to 50 s (bands at 572 k-points) on 16 vCPUs (Intel Xeon), summing to 91 s.", "Together these used 4.1 vCPU-hours."]}}